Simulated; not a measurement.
{"formula": "Ca2Bi", "space_group": "I4/mmm", "property": "spin–orbit splittings at the band edges", "method": {"name": "r²SCAN with spin–orbit coupling", "program": "dft", "known_error": "In our tests on 11 semiconductors with no atom heavier than tellurium, r²SCAN's split-off energies were typically 5% under the measured ones (in Carrier and Wei, arXiv:cond-mat/0403409), while its gaps are usually too narrow, and its spin splittings have had only one test against measurement (Sakano et al., arXiv:1205.3005)."}, "notes": ["The bands, and so the gap, were made self-consistent with spin–orbit coupling, with no atom moved.", "The crystal has an inversion, which with time reversal keeps every level twofold, so no band's spins are split.", "Coordinates of k are in the reciprocal axes of the conventional cell.", "The remaining notes are on the crystal's structure and ground state.", "The ground state's two gaps alone don't show whether spin–orbit coupling has inverted the bands.", "Without spin–orbit coupling, the gap in r²SCAN+rVV10 of a compound of Pb, Bi or Po can be far wider than the real one, as it is in PbTe and Bi₂Te₃."], "caution": "Some of these results are doubtful; see the notes after them.", "structure": {"cell": {"a": 4.813, "c": 16.887}, "sites": [["Ca", "4c", 0, 0.5, 0], ["Ca", "4e", 0, 0, 0.174], ["Bi", "4e", 0, 0, 0.3635]], "relaxed_in": "r²SCAN+rVV10", "starting_structure": "a calculated one from the Materials Project"}, "values": {"r²SCAN_gap_without_the_coupling_eV": 0.14, "r²SCAN_gap_with_the_coupling_eV": 0.13, "valence_top_at": "near k = (0.34, 0.34, 1)", "conduction_bottom_at": "zone-boundary point k = (0.5, 0.5, 0.5)", "valence_spin_splitting_meV": 0, "valence_spin_splitting_coefficient_α_eV_Å": 0, "conduction_spin_splitting_meV": 0, "conduction_spin_splitting_coefficient_α_eV_Å": 0}, "ground_state": {"method": "r²SCAN+rVV10", "program": "dft", "energy_above_hull_meV_per_atom": 0, "magnetic_order": "none"}, "notes_on_the_results": {"notes": ["In so narrow a gap the coupling may have inverted the bands, which this calculation doesn't check.", "Without the coupling, neither edge is a threefold level that lies clear of the other bands, so no split-off energy is given."]}, "run_times": {"this_property": ["r²SCAN single point, 2 runs (6 atoms): 4 s (75 k-points) and 9 s (243 k-points) on 4 vCPUs (Intel Xeon).", "r²SCAN single point with band energies, 2 runs (6 atoms, 147 k-points): 6 s (bands at 67 k-points) and 6 s (bands at 10 k-points) on 4 vCPUs.", "r²SCAN+SOC single point with band energies (6 atoms, 72 k-points, with a search for the band edges): 72 s on 16 vCPUs (Intel Xeon).", "Together these used 21 vCPU-minutes."]}}